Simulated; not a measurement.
{"subject": "A step of wet etching: the Al–N bond of AlCl₂(H₂O)–NHAl(OH)₂(H₂O), attacked in water by F⁻, with 3 further water molecules", "context": "The cluster is a free molecule that stands for one site of AlN, with no lattice to hold it. A metal starts with at most four neighbours here, fewer than it has in many solids, and so may react far more easily than its film. Its levels include its uptake of water, which is taken to be fast, so they aren't like for like with a nonmetal's. It can take up only the case's own few waters, which it shares with any second metal, so it may still have too few. The etchant is met in ammonium fluoride and buffered HF. Clusters and etchants are crossed systematically, so this needn't be a workable etch, and one step's rate isn't a film's etch rate.", "cluster_smiles": "[OH][Al]([OH])(<-[OH2])[NH:2][Al:1](<-[OH2])([Cl])[Cl]", "etchant_smiles": "[F-:3]", "numbered_atoms": "1 is the centre, 2 leaves it, and 3 or an atom like it attacks. Protons on N, O, S and halogens are free to move, so the names are of the starting forms.", "total_charge": -1, "method": {"search": "A learned potential (OrbMol-v2), with a correction for the solvent that we fitted to DFT, searched at random for the complexes, intermediates and saddles, with protons passing directly or by way of the other molecules. It kept only paths on which the named etchant breaks the named bond, though a water may bind the centre too, and which leave the cluster's other bonds whole. So an attack by another of the molecules, on another bond or on a capping group may be faster. It also left out structures with a further bridge to a metal, which can be much lower. Most of that search ran on a quicker network that we taught to copy the potential, which then refined the lowest. A second search tried more of the waters on each metal, and other ways of sharing them and their protons, at the minima and saddles of the likelier paths, and a third did so again at those that then seemed to decide the barrier. DFT converged those that seemed clearly lower, and ωB97M-V chose among them. B3LYP-D4 binds each of a metal's ligands about 10 kJ/mol more weakly than ωB97M-V. That, and its liking for H₃O⁺, were then allowed for in choosing those forms, the paths and the side wells. All structures are closed shells, so no path by way of radicals, or of the solid's own electrons and holes, was searched.", "structures_and_vibrations": "B3LYP-D4 in PySCF, in a C-PCM continuum of water with SMD's radii (but at least 2 Å for metals), then converged the lowest candidates, followed each saddle downhill to both its ends by relaxations in short steps, and gave the vibrations, by differences of its forces. Its basis is def2-SVP on H to F, and def2-TZVP on heavier atoms without the main groups' f functions, with diffuse functions on N, chalcogens and halogens. Every structure, vibration and energy here is from DFT or beyond. ", "energies": "Final energies are single points by PySCF, in the def2-TZVPD basis with density fitting, in SMD's continuum of water at 25 °C, with SMD18's radii for Br and I and at least 2 Å for each metal. Elements past Kr have def2's scalar-relativistic core potentials, and there is no other relativity, no spin–orbit coupling and no counterpoise correction. The second continuum is C-PCM, with 1.2 times the van der Waals radii (1.32 Å for H, and at least 2.4 Å for metals) and no surface tensions. The values in a vacuum are on the same structures. There most ions with two or more negative charges don't bind their last electrons, which only the basis holds in. CCSD(T) is a composite estimate of its basis limit in a vacuum, with ωB97M-V's solvation energy added: Hartree–Fock in quadruple zeta, MP2's correlation extrapolated from triple and quadruple zeta (both by PySCF), and Psi4's DLPNO-CCSD(T) less its local MP2 in triple zeta, with its normal cut-offs, but for a tight one on pairs and looser ones on triples. The bases are jun-cc-pV(n+d)Z for H, B to F and Al to Cl, cc-pwCVnZ for the d block, and aug-cc-pwCVnZ less its highest diffuse shell for the heavier p block, with core potentials from Cu on. The d block's outer cores and the heavier p block's d shells are correlated, and other cores are frozen. On 14 small reactions of ours, the local approximation was 0.014 eV (0.6% of their mean size) from canonical CCSD(T) on average, and at most 0.04 eV (3%), and bound every complex a little too weakly.", "charges_and_bond_orders": "Charges, Wiberg's bond orders (both in intrinsic atomic orbitals) and frontier levels are ωB97M-V's in SMD. Atoms are numbered by their lines in that point's own structure, and angles are in degrees.", "free_energies": "A free energy adds to each method's energy the zero-point and thermal terms of a rigid rotor and harmonic oscillator, with Grimme's free-rotor entropy for soft modes, at 1 mol/L. Each state is the lowest arrangement that was found for it, with no symmetry number or entropy of conformers, so values are for one bond. Changes of conformer and of hydrogen bonds, the moves of protons away from an intermediate's centre or within the reactants' and products' complexes, and a metal's uptake of water are all taken to be fast.", "barriers_and_rates": "The barrier is the largest rise in free energy along the path, from the separate reactants, their complex, or any intermediate that is reached before that rise's top. B3LYP-D4, with estimated thermal terms, judges which minima off the path are so reached. But where such a minimum seemed deep enough to raise the barrier, and its way in lay within about 30 kJ/mol of that top, ωB97M-V at 25 °C settles it for all methods. Every method's barrier is along the path that is lowest by ωB97M-V, which needn't be its own lowest. Rates are Eyring's, with no tunnelling or recrossing. The continuum is that of pure water at 25 °C at every temperature, which is a rough stand-in for a hot or concentrated bath, and its own entropy is counted in the energy. Bringing molecules together costs a gas's entropy here, so a barrier from the separate reactants probably grows too fast with temperature, by roughly 15 kJ/mol in 100 K, and these rates give no reliable activation energy."}, "known_errors": "These calculations missed their check against measurements, in every method. On 31 measured rates of molecules in water, ωB97M-V's barriers are 13 kJ/mol (17%) off on average, which is over a hundredfold in rate. It orders 49 of 53 clearly different pairs of molecules' rates rightly, but its differences are about as far off as the measured ones are large. Against 19 etch rates of Si, Ge and their compounds, each taken as one site's barrier, it's 27 kJ/mol (30%) off, and orders only 16 of 21 clear pairs rightly, so it doesn't predict selectivities. Its 22 activation energies are 30 kJ/mol (51%) too low on average. No molecule tested an oxidation, fluoride's attack on Si, or any bond of Si or Ge but Si–O, and nothing tested HfO₂, ZrO₂, a low-k film or any III–V compound but AlN. For metals, ωB97M-V's barriers are 15 kJ/mol (29%) too low on average for eight exchanges on dissolved Al and Ga. Against nine etch rates of metals' oxides they are 44 (54%) too low, and order only 8 of 14 clear pairs rightly. In our own tests, three new searches in place of the one, with an earlier and less thorough way of following them up, moved 102 barriers by 4 kJ/mol (6%) on average, 13 of them by over 10, and by at most 26. Converging and vibrating the structures again in a triple-zeta basis on every atom moved 21 smaller cases' barriers by 1.2 kJ/mol (1.4%) on average, and by at most 4. The forces leave out the grid's response. Adding it, on a finer grid, moved 34 structures' free energies by 0.3 kJ/mol on average (0.4% of a typical barrier), and by at most 3.", "separate_reactants": {"about": "The zero of every level is the cluster alone at 1 mol/L, and the etchant together with its waters at 1 mol/L, each in the continuum. The cluster's form has NH₂(Al)(Al) and OH(Al) in place of the named form's NH(Al)(Al) and OH₂(Al), since none was found that is clearly lower by ωB97M-V. Its metal has taken up no more water there, so the other levels include any that it then binds.", "cluster": {"centre": "Al6", "centre's_charge": 1.25, "centre's_neighbours": [{"atoms": "Al6–N5", "group": "NH₂(Al), which leaves", "length_ang": 1.907, "bond_order": 0.47, "charge": -1.07, "hydrogen_bonds_accepted": 0}, {"atoms": "Al6–O7", "group": "OH", "length_ang": 1.756, "bond_order": 0.56, "charge": -0.91, "hydrogen_bonds_accepted": 1, "angle_from_the_leaving_atom": 103}, {"atoms": "Al6–Cl8", "group": "Cl", "length_ang": 2.163, "bond_order": 0.81, "charge": -0.47, "hydrogen_bonds_accepted": 0, "angle_from_the_leaving_atom": 110}, {"atoms": "Al6–Cl9", "group": "Cl", "length_ang": 2.163, "bond_order": 0.79, "charge": -0.47, "hydrogen_bonds_accepted": 0, "angle_from_the_leaving_atom": 108}], "highest_filled_eV": -10.678, "lowest_empty_eV": 0.394}, "etchant_with_its_waters": {"molecules": "F⁻ + 3 H₂O", "highest_filled_eV": -11.043, "imaginary_modes_counted_as_real_per_cm": ["44i"]}}, "mechanism": "binding first: the metal takes a new group, beside its waters or in place of one, and the bond breaks afterwards", "lowest_path_found": [{"point": "the reactants' complex", "molecules": "Al₂H₁₁NO₆Cl₂ + F⁻ + H₂O", "free_energy_at_25_C_kJ_per_mol": {"ωB97M-V": -23.1, "PBE0-D3(BJ)": -15.2, "r²SCAN-D4": -27.3, "LC-ωPBE-D3(BJ)": -14.4, "ωB97M-V in C-PCM": -53.3}, "energy_without_thermal_terms_by_ωB97M-V_kJ_per_mol": -114.4, "centre": "Al6", "centre's_charge": 1.2, "centre's_neighbours": [{"atoms": "Al6–N5", "group": "NH₂(Al), which leaves", "length_ang": 1.978, "bond_order": 0.42, "charge": -1.04, "hydrogen_bonds_accepted": 0}, {"atoms": "Al6–O7", "group": "OH₂", "length_ang": 1.966, "bond_order": 0.35, "charge": -0.74, "hydrogen_bonds_accepted": 0, "angle_from_the_leaving_atom": 88}, {"atoms": "Al6–Cl8", "group": "Cl", "length_ang": 2.359, "bond_order": 0.59, "charge": -0.59, "hydrogen_bonds_accepted": 0, "angle_from_the_leaving_atom": 93}, {"atoms": "Al6–Cl9", "group": "Cl", "length_ang": 2.328, "bond_order": 0.61, "charge": -0.58, "hydrogen_bonds_accepted": 0, "angle_from_the_leaving_atom": 94}, {"atoms": "Al6–O11", "group": "OH₂", "length_ang": 1.96, "bond_order": 0.35, "charge": -0.74, "hydrogen_bonds_accepted": 0, "angle_from_the_leaving_atom": 94}, {"atoms": "Al6–O12", "group": "OH₂", "length_ang": 1.964, "bond_order": 0.35, "charge": -0.73, "hydrogen_bonds_accepted": 0, "angle_from_the_leaving_atom": 174}]}, {"point": "saddle 1", "what": "Between the two ends of its descents, Al6–F10 forms, H19 moves from F10 to O12 and H23 moves from O12 to O1.", "unstable_mode_per_cm": "161i", "that_mode_mostly_changes": ["Al6–F10", "F10–H19", "O12–H19"], "free_energy_at_25_C_kJ_per_mol": {"ωB97M-V": 14.3, "PBE0-D3(BJ)": 11.4, "r²SCAN-D4": 2.7, "LC-ωPBE-D3(BJ)": 19.6, "ωB97M-V in C-PCM": -3.9}, "energy_without_thermal_terms_by_ωB97M-V_kJ_per_mol": -62.7, "centre": "Al6", "centre's_charge": 1.21, "centre's_neighbours": [{"atoms": "Al6–N5", "group": "NH₂(Al), which leaves", "length_ang": 1.902, "bond_order": 0.47, "charge": -1.06, "hydrogen_bonds_accepted": 0}, {"atoms": "Al6–O7", "group": "OH", "length_ang": 1.753, "bond_order": 0.6, "charge": -0.93, "hydrogen_bonds_accepted": 1, "angle_from_the_leaving_atom": 122}, {"atoms": "Al6–Cl8", "group": "Cl", "length_ang": 2.233, "bond_order": 0.68, "charge": -0.51, "hydrogen_bonds_accepted": 0, "angle_from_the_leaving_atom": 99}, {"atoms": "Al6–Cl9", "group": "Cl", "length_ang": 2.181, "bond_order": 0.78, "charge": -0.48, "hydrogen_bonds_accepted": 0, "angle_from_the_leaving_atom": 111}, {"atoms": "Al6–F10", "group": "F", "length_ang": 2.547, "bond_order": 0.14, "charge": -0.61, "hydrogen_bonds_accepted": 1, "angle_from_the_leaving_atom": 77}], "other_changing_bonds": [{"atoms": "F10–H19", "length_ang": 1.159, "bond_order": 0.39}, {"atoms": "O12–H19", "length_ang": 1.191, "bond_order": 0.44}, {"atoms": "O12–H23", "length_ang": 1.023, "bond_order": 0.67}]}, {"point": "intermediate 1", "what": "an intermediate with the bond whole, and a new group other than water on the metal", "molecules": "Al₂H₉NO₅Cl₂F⁻ + 2 H₂O", "free_energy_at_25_C_kJ_per_mol": {"ωB97M-V": -48.9, "PBE0-D3(BJ)": -37.8, "r²SCAN-D4": -48.7, "LC-ωPBE-D3(BJ)": -36.1, "ωB97M-V in C-PCM": -74.3}, "energy_without_thermal_terms_by_ωB97M-V_kJ_per_mol": -140.4, "centre": "Al6", "centre's_charge": 1.24, "centre's_neighbours": [{"atoms": "Al6–N5", "group": "NH₂(Al), which leaves", "length_ang": 1.998, "bond_order": 0.4, "charge": -1.05, "hydrogen_bonds_accepted": 0}, {"atoms": "Al6–O7", "group": "OH₂", "length_ang": 2.004, "bond_order": 0.32, "charge": -0.72, "hydrogen_bonds_accepted": 0, "angle_from_the_leaving_atom": 88}, {"atoms": "Al6–Cl8", "group": "Cl", "length_ang": 2.394, "bond_order": 0.55, "charge": -0.57, "hydrogen_bonds_accepted": 1, "angle_from_the_leaving_atom": 90}, {"atoms": "Al6–Cl9", "group": "Cl", "length_ang": 2.36, "bond_order": 0.59, "charge": -0.59, "hydrogen_bonds_accepted": 0, "angle_from_the_leaving_atom": 90}, {"atoms": "Al6–F10", "group": "F", "length_ang": 1.753, "bond_order": 0.48, "charge": -0.69, "hydrogen_bonds_accepted": 0, "angle_from_the_leaving_atom": 177}, {"atoms": "Al6–O12", "group": "OH₂", "length_ang": 1.991, "bond_order": 0.32, "charge": -0.72, "hydrogen_bonds_accepted": 0, "angle_from_the_leaving_atom": 91}]}, {"point": "saddle 2", "what": "Between the two ends of its descents, Al6–N5 breaks.", "unstable_mode_per_cm": "104i", "that_mode_mostly_changes": ["N5–Al6"], "free_energy_at_25_C_kJ_per_mol": {"ωB97M-V": 9.1, "PBE0-D3(BJ)": 11.9, "r²SCAN-D4": 2.7, "LC-ωPBE-D3(BJ)": 23.8, "ωB97M-V in C-PCM": -22.0}, "energy_without_thermal_terms_by_ωB97M-V_kJ_per_mol": -67.8, "centre": "Al6", "centre's_charge": 1.26, "centre's_neighbours": [{"atoms": "Al6–N5", "group": "NH₂(Al), which leaves", "length_ang": 3.061, "bond_order": 0.09, "charge": -1.08, "hydrogen_bonds_accepted": 0}, {"atoms": "Al6–O7", "group": "OH", "length_ang": 1.761, "bond_order": 0.56, "charge": -0.92, "hydrogen_bonds_accepted": 1, "angle_from_the_leaving_atom": 76}, {"atoms": "Al6–Cl8", "group": "Cl", "length_ang": 2.173, "bond_order": 0.77, "charge": -0.49, "hydrogen_bonds_accepted": 0, "angle_from_the_leaving_atom": 79}, {"atoms": "Al6–Cl9", "group": "Cl", "length_ang": 2.213, "bond_order": 0.73, "charge": -0.52, "hydrogen_bonds_accepted": 0, "angle_from_the_leaving_atom": 176}, {"atoms": "Al6–F10", "group": "F", "length_ang": 1.711, "bond_order": 0.51, "charge": -0.64, "hydrogen_bonds_accepted": 1, "angle_from_the_leaving_atom": 74}]}, {"point": "the products' complex", "molecules": "AlH₆NO₃ + AlHOCl₂F⁻ + 3 H₂O", "free_energy_at_25_C_kJ_per_mol": {"ωB97M-V": -72.4, "PBE0-D3(BJ)": -71.2, "r²SCAN-D4": -77.4, "LC-ωPBE-D3(BJ)": -62.1, "ωB97M-V in C-PCM": -83.0}, "energy_without_thermal_terms_by_ωB97M-V_kJ_per_mol": -153.2, "centre": "Al6", "centre's_charge": 1.27, "centre's_neighbours": [{"atoms": "Al6–N5", "group": "NH₃(Al), which leaves", "length_ang": 3.983, "bond_order": 0, "charge": -0.83, "hydrogen_bonds_accepted": 0}, {"atoms": "Al6–O7", "group": "OH", "length_ang": 1.745, "bond_order": 0.58, "charge": -0.93, "hydrogen_bonds_accepted": 2}, {"atoms": "Al6–Cl8", "group": "Cl", "length_ang": 2.179, "bond_order": 0.75, "charge": -0.47, "hydrogen_bonds_accepted": 1}, {"atoms": "Al6–Cl9", "group": "Cl", "length_ang": 2.167, "bond_order": 0.79, "charge": -0.48, "hydrogen_bonds_accepted": 0}, {"atoms": "Al6–F10", "group": "F", "length_ang": 1.708, "bond_order": 0.51, "charge": -0.64, "hydrogen_bonds_accepted": 1}]}], "barrier": {"at_25_C_kJ_per_mol": {"ωB97M-V": 58.0, "PBE0-D3(BJ)": 49.7, "r²SCAN-D4": 51.4, "LC-ωPBE-D3(BJ)": 59.8, "ωB97M-V in C-PCM": 52.3}, "range_over_the_methods_kJ_per_mol": 10.1, "that_range_as_percent_of_ωB97M-V's_barrier": 17, "by_ωB97M-V_it_runs": "from intermediate 1 to saddle 2", "its_parts_by_ωB97M-V_kJ_per_mol": {"energy_in_a_vacuum": -10.0, "the_continuum": 82.5, "zero_point_energy": -10.5, "thermal_enthalpy": 1.3, "minus_T_times_entropy": -5.3}, "the_same_rise_by_the_structures'_B3LYP-D4_kJ_per_mol": 44.6}, "rates": [{"celsius": 25, "barrier_by_ωB97M-V_kJ_per_mol": 58.0, "log10_of_the_rate_per_second_with_1_mol_per_L_of_etchant": {"ωB97M-V": 2.6, "PBE0-D3(BJ)": 4.1, "r²SCAN-D4": 3.8, "LC-ωPBE-D3(BJ)": 2.3, "ωB97M-V in C-PCM": 3.6}}, {"celsius": 80, "barrier_by_ωB97M-V_kJ_per_mol": 57.6, "log10_of_the_rate_per_second_with_1_mol_per_L_of_etchant": {"ωB97M-V": 4.4, "PBE0-D3(BJ)": 5.6, "r²SCAN-D4": 5.3, "LC-ωPBE-D3(BJ)": 4.1, "ωB97M-V in C-PCM": 5.2}}], "net_reaction": {"about": "That bond's reaction with the neutral reagent, between separate molecules in the continuum with no explicit water, each at 1 mol/L but for water, which is pure. The form of [OH][Al]([OH])(<-[OH2])[NH][Al](<-[OH2])([Cl])[Cl] that is used has NH₂(Al)(Al) and OH(Al) in place of the named form's NH(Al)(Al) and OH₂(Al), since none was found that is clearly lower by ωB97M-V. The form of [NH2][Al]([OH])([OH])<-[OH2] that is used has NH₃(Al) and OH(Al) in place of the named form's NH₂(Al) and OH₂(Al), since none was found that is clearly lower by ωB97M-V. Against eight measured equilibria, ωB97M-V's net reactions are 28 kJ/mol (109%) too favourable for the four in which HF replaces a borate's OH, and 6 (47%) off on average for the rest. Against the NBS tables (Wagman et al., J. Phys. Chem. Ref. Data 11, Suppl. 2, 1982), ωB97M-V in SMD hydrates a lone HF 14 kJ/mol (43%) too weakly, and a water 4 kJ/mol (16%) too strongly, which by itself makes the side with HF too high.", "smiles": "F + [OH][Al]([OH])(<-[OH2])[NH][Al](<-[OH2])([Cl])[Cl] >> [NH2][Al]([OH])([OH])<-[OH2] + [OH2]->[Al]([F])([Cl])[Cl]", "free_energy_at_25_C_kJ_per_mol": {"ωB97M-V": -78.8, "PBE0-D3(BJ)": -70.2, "r²SCAN-D4": -78.7, "LC-ωPBE-D3(BJ)": -73.9, "CCSD(T)": -82.7, "ωB97M-V in C-PCM": -68.4}, "energy_without_thermal_terms_by_ωB97M-V_kJ_per_mol": -64.0}, "starts_in_the_search": 11776, "series": ["MCl₂(H₂O)–NHM(OH)₂(H₂O), in which what changes is the element M", "AlCl₂(H₂O)–NHAl(OH)₂(H₂O) with each etchant"], "structures_ang": {"the separate cluster": ["O -1.028 2.633 0.180", "Al -0.189 1.245 -0.426", "O 0.377 1.184 -2.060", "O 1.226 1.068 0.761", "N -1.105 -0.417 -0.158", "Al -0.098 -1.999 0.186", "O 1.211 -1.407 1.197", "Cl -1.338 -3.459 1.192", "Cl 0.607 -2.786 -1.702", "H -1.687 3.067 -0.378", "H 0.851 1.942 -2.426", "H -1.715 -0.580 -0.970", "H 1.270 1.646 1.541", "H -1.755 -0.280 0.627", "H 1.995 -1.943 1.383", "H 1.378 0.087 1.054"], "the reactants' complex": ["O 0.264 2.169 -1.013", "Al 0.077 2.287 0.744", "O 1.560 1.633 1.463", "O -0.442 3.833 1.373", "N -1.301 1.020 1.077", "Al -1.063 -0.857 0.500", "O -0.850 -0.184 -1.335", "Cl -3.367 -1.172 0.105", "Cl -1.216 -1.693 2.667", "F 0.116 -2.252 -2.542", "O 0.886 -0.799 0.699", "O -0.748 -2.649 -0.238", "O 2.331 -1.443 -1.459", "H 1.117 2.387 -1.411", "H 1.708 1.772 2.409", "H 0.159 4.588 1.309", "H -0.403 -2.626 -1.202", "H -1.516 1.003 2.078", "H -0.455 -0.842 -1.969", "H -0.340 0.680 -1.382", "H 1.449 -1.030 -0.094", "H 1.261 0.051 1.074", "H 1.565 -1.823 -1.971", "H -1.543 -3.205 -0.236", "H -2.171 1.343 0.640", "H 2.925 -2.189 -1.288"], "saddle 1": ["O 1.217 0.549 -1.087", "Al -0.156 -0.499 -1.453", "O 0.454 -2.115 -1.809", "O -1.226 0.126 -2.691", "N -1.186 -0.738 0.156", "Al -1.778 0.772 1.148", "O -0.775 2.190 1.389", "Cl -3.253 1.597 -0.312", "Cl -2.995 0.163 2.852", "F 0.196 -0.059 2.528", "O 0.437 3.229 -0.776", "O 2.085 -0.371 1.166", "O 2.001 -2.891 0.270", "H 1.020 1.511 -1.047", "H 0.942 -2.247 -2.633", "H -1.922 0.724 -2.380", "H 2.112 -1.345 0.933", "H -2.016 -1.285 -0.106", "H 1.142 -0.218 1.878", "H -0.049 2.010 2.005", "H -0.070 2.911 0.019", "H -0.240 3.438 -1.437", "H 1.816 0.072 0.285", "H -0.658 -1.347 0.790", "H 1.481 -3.493 0.824", "H 1.420 -2.686 -0.514"], "intermediate 1": ["O -1.204 0.508 1.367", "Al 0.524 0.103 1.375", "O 0.796 -1.148 2.573", "O 1.596 1.505 1.440", "N 0.779 -0.449 -0.419", "Al 0.398 0.738 -1.980", "O 1.504 2.150 -1.086", "Cl -1.089 -0.916 -2.865", "Cl 2.338 -0.056 -3.063", "F 0.045 1.855 -3.285", "O -2.459 -1.592 0.030", "O -1.138 1.555 -1.009", "O -0.720 -3.283 1.531", "H -1.627 0.932 2.126", "H 1.707 -1.398 2.779", "H -1.328 1.225 -0.078", "H 1.623 2.030 -0.089", "H 0.267 -1.322 -0.575", "H 1.532 2.153 2.154", "H 2.394 2.218 -1.467", "H -2.113 -1.444 -0.873", "H -2.124 -0.819 0.541", "H -0.153 -2.593 1.943", "H -1.974 1.531 -1.499", "H 1.762 -0.716 -0.538", "H -1.337 -2.769 0.965"], "saddle 2": ["O -0.363 1.751 -0.199", "Al 0.066 0.316 -1.140", "O 1.654 0.547 -1.869", "O 0.422 -1.101 -0.010", "N -1.388 -0.294 -2.024", "Al -3.296 -0.837 0.308", "O -1.927 -1.893 0.636", "Cl -4.542 -1.408 -1.379", "Cl -4.597 -1.107 2.078", "F -2.981 0.844 0.343", "O 3.845 0.099 -0.375", "O 2.221 -0.482 1.776", "O 1.005 1.957 2.101", "H -1.295 1.701 0.078", "H 1.771 1.289 -2.478", "H 1.080 -0.947 0.744", "H -0.453 -1.484 0.344", "H -1.409 -1.187 -2.512", "H -2.001 -2.453 1.422", "H -2.058 0.329 -2.470", "H 3.065 0.254 -0.976", "H 4.309 -0.662 -0.753", "H 2.916 -0.309 1.095", "H 1.862 0.416 1.988", "H 0.504 1.933 1.236", "H 1.590 2.726 2.038"], "the products' complex": ["O -1.987 0.622 2.371", "Al -1.343 0.886 0.763", "O 0.319 1.460 0.823", "O -2.425 1.797 -0.259", "N -1.227 -0.921 0.056", "Al 0.601 0.864 -2.999", "O 0.305 -0.749 -2.404", "Cl -1.251 1.920 -3.454", "Cl 1.872 0.883 -4.754", "F 1.387 1.720 -1.748", "O 2.247 -1.828 -0.698", "O -0.320 -1.328 3.467", "O 1.815 -0.539 1.773", "H -2.122 1.382 2.954", "H 1.315 0.263 1.447", "H -2.152 1.944 -1.178", "H 0.485 -1.128 2.942", "H -0.716 -1.547 0.686", "H -0.009 -1.421 -3.025", "H -0.718 -0.923 -0.850", "H 1.572 -1.432 -1.292", "H 2.113 -1.387 0.169", "H -0.961 -0.644 3.163", "H -2.142 -1.352 -0.108", "H 2.615 -0.196 2.199", "H 0.729 1.653 -0.040"]}, "run_times": ["search by a learned potential (OrbMol-v2) plus a model of solvation (26 atoms): 875 s on 32 vCPUs (AMD EPYC).", "convergence of saddles, with the descents to their ends, by B3LYP-D4 in C-PCM water, in PySCF, 2 runs (26 atoms): 590 to 708 s each on 16 vCPUs (AMD EPYC).", "relaxation of the lowest candidates by B3LYP-D4 in C-PCM water, in PySCF, 4 runs (26 atoms): 89 to 474 s each on 16 vCPUs (AMD EPYC).", "search by a learned potential (OrbMol-v2) plus a model of solvation, 10 runs (10 to 26 atoms): 48 to 937 s each on 16 vCPUs (AMD EPYC, Intel Xeon).", "vibrations by B3LYP-D4 in C-PCM water, in PySCF, 5 runs (26 atoms): 581 to 848 s each on 32 vCPUs (AMD EPYC).", "def2-TZVPD single points in PySCF, in four functionals in SMD water, and in ωB97M-V also in C-PCM and a vacuum, 6 runs (26 atoms): 631 to 831 s each on 8 vCPUs (AMD EPYC, Intel Xeon).", "relaxation of the lowest candidates by B3LYP-D4 in C-PCM water, in PySCF (16 atoms): 231 s on 8 vCPUs (AMD EPYC).", "vibrations by B3LYP-D4 in C-PCM water, in PySCF (16 atoms): 343 s on 16 vCPUs (AMD EPYC).", "relaxation of the lowest candidates by B3LYP-D4 in C-PCM water, in PySCF, 4 runs (2 to 11 atoms): 12 to 149 s each on 4 vCPUs (AMD EPYC, Intel Xeon).", "vibrations by B3LYP-D4 in C-PCM water, in PySCF, 4 runs (2 to 11 atoms): 7 to 144 s each on 4 vCPUs (AMD EPYC, Intel Xeon).", "search by a learned potential (OrbMol-v2) plus a model of solvation, 2 runs (2 to 7 atoms): 11 to 130 s each on 4 vCPUs (AMD EPYC).", "def2-TZVPD single points in PySCF, in four functionals in SMD water, and in ωB97M-V also in C-PCM and a vacuum, 5 runs (2 to 16 atoms): 11 to 357 s each on 4 vCPUs (AMD EPYC, Intel Xeon)."]}